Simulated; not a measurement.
{"series": "Atoms on a site of W, in monolayer WSe₂ under 4% biaxial tension", "what_changes": "what is put in", "about": "These values are gathered from the members' own records, and the series may have further members that aren't given here. A pair of members is compared in the methods that have both. The methods disagree on it if two put it in opposite orders, each by more than any stated margin, and it's otherwise too close to tell if one is within that margin. Signs are counted likewise. A percentage is null where the mean size is within the margin. Agreement between methods doesn't show that they're right.", "quantities": [{"quantity": "the neutral defect's formation energy, with every element from its own phase, in eV", "methods_and_checks": ["Plane-wave DFT, of single defects or pairs in free-standing monolayers, in cells of 72 to 252 sites at Γ, with no spin–orbit coupling. Each charge's lowest shape and spin was searched for, and charged cells are corrected to a lone defect. HSE06, r²SCAN+rVV10 and rev-vdW-DF2 are relaxed on their own lattices. The screened hybrid, whose exact exchange follows the sheet's screening, is a single point on HSE06's structure. X_Y is X on a site of Y, v a vacancy, ad an adatom and i an interstitial. The levels missed their lab check, by about 15% of the gap against 12 that were measured on substrates, and ordered those no better than chance. HSE06's type of doping was right in 24 of 26 cases. No formation energy was checked against a measurement."], "members": [{"member": "v_W", "HSE06": 5.19, "r²SCAN+rVV10": 4.7, "rev-vdW-DF2": 4.49}, {"member": "Ti_W", "HSE06": -1.2, "r²SCAN+rVV10": -1.43, "rev-vdW-DF2": -1.17}, {"member": "V_W", "note": "Its reservoir is a metal that HSE06 suits poorly.", "HSE06": -0.45, "r²SCAN+rVV10": -0.51, "rev-vdW-DF2": -0.31}, {"member": "Cr_W", "note": "Its reservoir is a metal that HSE06 suits poorly.", "HSE06": 0.9, "r²SCAN+rVV10": 0.51, "rev-vdW-DF2": 0.48}, {"member": "Mn_W", "note": "Its reservoir is a metal that HSE06 suits poorly.", "HSE06": 1.42, "r²SCAN+rVV10": 1.14, "rev-vdW-DF2": 1.34}, {"member": "Fe_W", "note": "Its reservoir is a metal that HSE06 suits poorly.", "HSE06": 2.11, "r²SCAN+rVV10": 2.23, "rev-vdW-DF2": 2.07}, {"member": "Co_W", "note": "Its reservoir is a metal that HSE06 suits poorly.", "HSE06": 2.67, "r²SCAN+rVV10": 2.83, "rev-vdW-DF2": 2.96}, {"member": "Ni_W", "note": "Its reservoir is a metal that HSE06 suits poorly.", "HSE06": 3.04, "r²SCAN+rVV10": 2.82, "rev-vdW-DF2": 2.8}, {"member": "Se_W", "HSE06": 4.09, "r²SCAN+rVV10": 3.63, "rev-vdW-DF2": 3.4}, {"member": "Zr_W", "HSE06": -1.96, "r²SCAN+rVV10": -2.19, "rev-vdW-DF2": -1.84}, {"member": "Nb_W", "HSE06": -1.26, "r²SCAN+rVV10": -1.37, "rev-vdW-DF2": -1.11}, {"member": "Mo_W", "HSE06": -0.39, "r²SCAN+rVV10": -0.47, "rev-vdW-DF2": -0.4}, {"member": "Ru_W", "note": "Its reservoir is a metal that HSE06 suits poorly.", "HSE06": 1.57, "r²SCAN+rVV10": 1.77, "rev-vdW-DF2": 1.76}, {"member": "Sn_W", "HSE06": 3.05, "r²SCAN+rVV10": 2.69, "rev-vdW-DF2": 2.67}, {"member": "Hf_W", "HSE06": -1.71, "r²SCAN+rVV10": -1.91, "rev-vdW-DF2": -1.57}, {"member": "Ta_W", "HSE06": -1.07, "r²SCAN+rVV10": -1.12, "rev-vdW-DF2": -0.9}, {"member": "Re_W", "note": "Its reservoir is a metal that HSE06 suits poorly. The defect overlaps its images, so this value depends on the cell's size. In r²SCAN+rVV10 it moves by +0.17 eV from Γ to the zone's boundary.", "HSE06": 1.34, "r²SCAN+rVV10": 1.33, "rev-vdW-DF2": 1.33}], "agreement": {"margin": 0.1, "all methods": {"on_each_member's_sign": {"agree": 17, "disagree": 0}, "on_each_pair's_order": {"agree": 130, "disagree": 2, "too_close_to_tell": 4}}, "r²SCAN+rVV10 against HSE06": {"on_each_member's_sign": {"agree": 17, "disagree": 0}, "on_each_pair's_order": {"agree": 130, "disagree": 1, "too_close_to_tell": 5}, "mean_difference": -0.158, "mean_absolute_difference_as_percent_of_the_mean_size": 10.9, "mean_absolute_difference_in_changes_between_members_as_percent_of_their_mean_size": 9.6}, "rev-vdW-DF2 against HSE06": {"on_each_member's_sign": {"agree": 17, "disagree": 0}, "on_each_pair's_order": {"agree": 130, "disagree": 2, "too_close_to_tell": 4}, "mean_difference": -0.0788, "mean_absolute_difference_as_percent_of_the_mean_size": 11.4, "mean_absolute_difference_in_changes_between_members_as_percent_of_their_mean_size": 13.3}}}, {"quantity": "the (+1/0) level, in eV above the middle of each method's own gap", "methods_and_checks": ["Plane-wave DFT, of single defects or pairs in free-standing monolayers, in cells of 72 to 252 sites at Γ, with no spin–orbit coupling. Each charge's lowest shape and spin was searched for, and charged cells are corrected to a lone defect. HSE06, r²SCAN+rVV10 and rev-vdW-DF2 are relaxed on their own lattices. The screened hybrid, whose exact exchange follows the sheet's screening, is a single point on HSE06's structure. X_Y is X on a site of Y, v a vacancy, ad an adatom and i an interstitial. The levels missed their lab check, by about 15% of the gap against 12 that were measured on substrates, and ordered those no better than chance. HSE06's type of doping was right in 24 of 26 cases. No formation energy was checked against a measurement."], "members": [{"member": "v_W", "note": "HSE06's gap is 1.49 eV.", "HSE06": -0.75, "screened hybrid": -0.76, "r²SCAN+rVV10": -0.77, "rev-vdW-DF2": -0.76}, {"member": "Ti_W", "note": "HSE06's gap is 1.49 eV.", "HSE06": -0.84, "screened hybrid": -0.83, "r²SCAN+rVV10": -0.83, "rev-vdW-DF2": -0.82}, {"member": "V_W", "note": "HSE06's gap is 1.49 eV.", "HSE06": -0.86, "screened hybrid": -0.87, "r²SCAN+rVV10": -0.87}, {"member": "Cr_W", "note": "HSE06's gap is 1.49 eV.", "HSE06": -0.88, "screened hybrid": -0.88, "r²SCAN+rVV10": -0.8}, {"member": "Mn_W", "note": "HSE06's gap is 1.49 eV.", "HSE06": -0.55, "screened hybrid": -0.44, "r²SCAN+rVV10": -0.38, "rev-vdW-DF2": -0.29}, {"member": "Fe_W", "note": "HSE06's gap is 1.49 eV. At the charge +1, r²SCAN+rVV10 has another shape or spin than HSE06, and rev-vdW-DF2 starts from that.", "HSE06": -0.88, "screened hybrid": -0.88, "r²SCAN+rVV10": -0.65, "rev-vdW-DF2": -0.64}, {"member": "Co_W", "note": "HSE06's gap is 1.49 eV.", "HSE06": -0.61, "screened hybrid": -0.57, "r²SCAN+rVV10": -0.55, "rev-vdW-DF2": -0.18}, {"member": "Ni_W", "note": "HSE06's gap is 1.49 eV. At the charge +1, r²SCAN+rVV10 has another shape or spin than HSE06, and rev-vdW-DF2 starts from that.", "HSE06": -0.6, "screened hybrid": -0.66, "r²SCAN+rVV10": -0.61, "rev-vdW-DF2": -0.57}, {"member": "Se_W", "note": "HSE06's gap is 1.49 eV.", "HSE06": -0.64, "screened hybrid": -0.64, "r²SCAN+rVV10": -0.69, "rev-vdW-DF2": -0.71}, {"member": "Zr_W", "note": "HSE06's gap is 1.49 eV.", "HSE06": -0.86, "screened hybrid": -0.85, "r²SCAN+rVV10": -0.86}, {"member": "Nb_W", "note": "HSE06's gap is 1.49 eV. At the charge +1, r²SCAN+rVV10 has another shape or spin than HSE06, and rev-vdW-DF2 starts from that.", "HSE06": -0.98, "screened hybrid": -0.95, "r²SCAN+rVV10": -0.82, "rev-vdW-DF2": -0.81}, {"member": "Mo_W", "note": "No such level was found in or near the gap."}, {"member": "Ru_W", "note": "HSE06's gap is 1.49 eV.", "HSE06": -0.24, "screened hybrid": -0.18, "r²SCAN+rVV10": -0.21, "rev-vdW-DF2": -0.25}, {"member": "Sn_W", "note": "HSE06's gap is 1.49 eV. At the charge +1, r²SCAN+rVV10 has another shape or spin than HSE06, and rev-vdW-DF2 starts from that.", "HSE06": -0.6, "screened hybrid": -0.59, "r²SCAN+rVV10": -0.65, "rev-vdW-DF2": -0.68}, {"member": "Hf_W", "note": "HSE06's gap is 1.49 eV.", "HSE06": -0.84, "screened hybrid": -0.83, "r²SCAN+rVV10": -0.84, "rev-vdW-DF2": -0.83}, {"member": "Ta_W", "note": "HSE06's gap is 1.49 eV. At the charge +1, r²SCAN+rVV10 has another shape or spin than HSE06, and rev-vdW-DF2 starts from that.", "HSE06": -0.96, "screened hybrid": -0.94, "r²SCAN+rVV10": -0.81, "rev-vdW-DF2": -0.8}, {"member": "Re_W", "note": "HSE06's gap is 1.49 eV. The defect overlaps its images, so this value depends on the cell's size. In r²SCAN+rVV10 it moves by +0.17 eV from Γ to the zone's boundary.", "HSE06": 0.16, "screened hybrid": 0.15, "r²SCAN+rVV10": 0.05, "rev-vdW-DF2": 0.07}], "agreement": {"margin": 0.1, "all methods": {"on_each_member's_sign": {"agree": 15, "disagree": 0, "too_close_to_tell": 1}, "on_each_pair's_order": {"agree": 63, "disagree": 2, "too_close_to_tell": 55}}, "screened hybrid against HSE06": {"on_each_member's_sign": {"agree": 16, "disagree": 0}, "on_each_pair's_order": {"agree": 82, "disagree": 0, "too_close_to_tell": 38}, "mean_difference": 0.0131, "mean_absolute_difference_as_percent_of_the_mean_size": 3.5, "mean_absolute_difference_in_changes_between_members_as_percent_of_their_mean_size": 12.6}, "r²SCAN+rVV10 against HSE06": {"on_each_member's_sign": {"agree": 15, "disagree": 0, "too_close_to_tell": 1}, "on_each_pair's_order": {"agree": 69, "disagree": 1, "too_close_to_tell": 50}, "mean_difference": 0.04, "mean_absolute_difference_as_percent_of_the_mean_size": 10.1, "mean_absolute_difference_in_changes_between_members_as_percent_of_their_mean_size": 35.4}, "rev-vdW-DF2 against HSE06": {"on_each_member's_sign": {"agree": 12, "disagree": 0, "too_close_to_tell": 1}, "on_each_pair's_order": {"agree": 44, "disagree": 1, "too_close_to_tell": 33}, "mean_difference": 0.0815, "mean_absolute_difference_as_percent_of_the_mean_size": 18.3, "mean_absolute_difference_in_changes_between_members_as_percent_of_their_mean_size": 53.1}}}, {"quantity": "the (0/-1) level, in eV above the middle of each method's own gap", "methods_and_checks": ["Plane-wave DFT, of single defects or pairs in free-standing monolayers, in cells of 72 to 252 sites at Γ, with no spin–orbit coupling. Each charge's lowest shape and spin was searched for, and charged cells are corrected to a lone defect. HSE06, r²SCAN+rVV10 and rev-vdW-DF2 are relaxed on their own lattices. The screened hybrid, whose exact exchange follows the sheet's screening, is a single point on HSE06's structure. X_Y is X on a site of Y, v a vacancy, ad an adatom and i an interstitial. The levels missed their lab check, by about 15% of the gap against 12 that were measured on substrates, and ordered those no better than chance. HSE06's type of doping was right in 24 of 26 cases. No formation energy was checked against a measurement."], "members": [{"member": "v_W", "note": "HSE06's gap is 1.49 eV.", "HSE06": 0.24, "screened hybrid": 0.24, "r²SCAN+rVV10": 0.22, "rev-vdW-DF2": 0.27}, {"member": "Ti_W", "note": "HSE06's gap is 1.49 eV.", "HSE06": 0.01, "screened hybrid": 0.0, "r²SCAN+rVV10": 0.0, "rev-vdW-DF2": 0.01}, {"member": "V_W", "note": "HSE06's gap is 1.49 eV.", "HSE06": 0.0, "screened hybrid": 0.01, "r²SCAN+rVV10": 0.01, "rev-vdW-DF2": -0.06}, {"member": "Cr_W", "note": "HSE06's gap is 1.49 eV.", "HSE06": 0.58, "screened hybrid": 0.61, "r²SCAN+rVV10": 0.57, "rev-vdW-DF2": 0.68}, {"member": "Mn_W", "note": "HSE06's gap is 1.49 eV.", "HSE06": 0.46, "screened hybrid": 0.49, "r²SCAN+rVV10": 0.44, "rev-vdW-DF2": 0.47}, {"member": "Fe_W", "note": "HSE06's gap is 1.49 eV.", "HSE06": 0.38, "screened hybrid": 0.39, "r²SCAN+rVV10": 0.36, "rev-vdW-DF2": 0.77}, {"member": "Co_W", "note": "HSE06's gap is 1.49 eV.", "HSE06": 0.23, "screened hybrid": 0.28, "r²SCAN+rVV10": 0.28, "rev-vdW-DF2": 0.34}, {"member": "Ni_W", "note": "HSE06's gap is 1.49 eV.", "HSE06": 0.22, "screened hybrid": 0.28, "r²SCAN+rVV10": 0.27, "rev-vdW-DF2": 0.33}, {"member": "Se_W", "note": "HSE06's gap is 1.49 eV.", "HSE06": 0.57, "screened hybrid": 0.58, "r²SCAN+rVV10": 0.57, "rev-vdW-DF2": 0.6}, {"member": "Zr_W", "note": "HSE06's gap is 1.49 eV.", "HSE06": -0.03, "screened hybrid": -0.02, "r²SCAN+rVV10": -0.01, "rev-vdW-DF2": 0.01}, {"member": "Nb_W", "note": "HSE06's gap is 1.49 eV. In r²SCAN+rVV10 with spin–orbit coupling a carrier spreads over the cell, unlike in HSE06.", "HSE06": -0.19, "screened hybrid": -0.15, "r²SCAN+rVV10": -0.1, "rev-vdW-DF2": -0.11}, {"member": "Mo_W", "note": "No such level was found in or near the gap."}, {"member": "Ru_W", "note": "HSE06's gap is 1.49 eV.", "HSE06": 0.75, "screened hybrid": 0.75, "r²SCAN+rVV10": 0.68, "rev-vdW-DF2": 0.73}, {"member": "Sn_W", "note": "HSE06's gap is 1.49 eV.", "HSE06": 0.15, "screened hybrid": 0.17, "r²SCAN+rVV10": 0.14, "rev-vdW-DF2": 0.15}, {"member": "Hf_W", "note": "HSE06's gap is 1.49 eV.", "HSE06": 0.0, "screened hybrid": -0.01, "r²SCAN+rVV10": -0.01, "rev-vdW-DF2": 0.01}, {"member": "Ta_W", "note": "HSE06's gap is 1.49 eV. In r²SCAN+rVV10 with spin–orbit coupling a carrier spreads over the cell, unlike in HSE06.", "HSE06": -0.19, "screened hybrid": -0.15, "r²SCAN+rVV10": -0.1, "rev-vdW-DF2": -0.11}, {"member": "Re_W", "note": "HSE06's gap is 1.49 eV. The defect overlaps its images, so this value depends on the cell's size. In r²SCAN+rVV10 it moves by +0.29 eV from Γ to the zone's boundary.", "HSE06": 0.89, "screened hybrid": 0.88, "r²SCAN+rVV10": 0.77, "rev-vdW-DF2": 0.76}], "agreement": {"margin": 0.1, "all methods": {"on_each_member's_sign": {"agree": 10, "disagree": 0, "too_close_to_tell": 6}, "on_each_pair's_order": {"agree": 87, "disagree": 1, "too_close_to_tell": 32}}, "screened hybrid against HSE06": {"on_each_member's_sign": {"agree": 12, "disagree": 0, "too_close_to_tell": 4}, "on_each_pair's_order": {"agree": 104, "disagree": 0, "too_close_to_tell": 16}, "mean_difference": 0.0175, "mean_absolute_difference_as_percent_of_the_mean_size": 7.0, "mean_absolute_difference_in_changes_between_members_as_percent_of_their_mean_size": 6.8}, "r²SCAN+rVV10 against HSE06": {"on_each_member's_sign": {"agree": 10, "disagree": 0, "too_close_to_tell": 6}, "on_each_pair's_order": {"agree": 96, "disagree": 0, "too_close_to_tell": 24}, "mean_difference": 0.00125, "mean_absolute_difference_as_percent_of_the_mean_size": 12.3, "mean_absolute_difference_in_changes_between_members_as_percent_of_their_mean_size": 15.4}, "rev-vdW-DF2 against HSE06": {"on_each_member's_sign": {"agree": 12, "disagree": 0, "too_close_to_tell": 4}, "on_each_pair's_order": {"agree": 96, "disagree": 1, "too_close_to_tell": 23}, "mean_difference": 0.0488, "mean_absolute_difference_as_percent_of_the_mean_size": 24.5, "mean_absolute_difference_in_changes_between_members_as_percent_of_their_mean_size": 29.2}}}]}